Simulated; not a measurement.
{"formula": "SnSbTe2", "space_group": "P4/mmm", "property": "optical response and colour of a metal", "method": {"name": "r²SCAN+rVV10", "program": "dft", "known_error": "In our tests on 21 metals, its reflectance near 633 nm missed the measured one by 4 percentage points in the median, but by 19 to 28 in copper, TiN and AuAl₂, and in an earlier test by 38 in VN."}, "notes": ["The spectrum is that of independent particles, without local fields or spin–orbit coupling. The free electrons' damping isn't calculated, but taken as 0.1 eV. The transitions between bands are smeared by 0.1 eV, and their lifetimes, which would smooth peaks and dips, are left out.", "A reflectance is a flat surface's at normal incidence, and the colour is that of its mirror reflection in daylight. They and ε are means over polarisations. The film is free-standing and has that mean ε, and the sunlight is AM1.5G. The sphere is far smaller than the wavelength, and a value for a range is a mean over photon energy.", "The lowest plasmon is taken as the first energy at which ε₁ rises through zero with an ε₂ under 2, or under 5 if that zero is sharp. The strongest peak of energy loss can lie far higher."], "structure": {"cell": {"a": 4.45, "c": 6.296}, "sites": [["Sn", "1a", 0, 0, 0], ["Sb", "1d", 0.5, 0.5, 0.5], ["Te", "1b", 0, 0, 0.5], ["Te", "1c", 0.5, 0.5, 0]], "relaxed_in": "r²SCAN+rVV10", "starting_structure": "a calculated one from the Alexandria database"}, "values": {"unscreened_plasma_energy_of_free_electrons_eV": 6.68, "least_unscreened_plasma_energy_over_polarisations_eV": 6.63, "polarisation_of_plasmon_and_onset": "none, as they are those of the mean ε", "lowest_plasmon_eV": 5.53, "interband_onset_eV": null, "reflectance_percent": {"450 nm": 75, "550 nm": 78, "633 nm": 79, "650 nm": 79}, "permittivity_at_633_nm": {"ε1": -23, "ε2": 21}, "interband_ε2": {"0.5 eV": 39, "0.75 eV": 36, "1 eV": 75, "1.25 eV": 75, "1.5 eV": 38, "2 eV": 20, "3 eV": 8.1, "5 eV": 1.5}, "plasmonic_quality_−ε1/ε2_at_633_nm": 1.1, "colour_CIELAB": {"L*": 90, "a*": 0, "b*": 1, "C*": 2}, "sunlight_absorbed_by_an_opaque_piece_percent": 21, "daylight_through_a_10_nm_film_percent": 18, "width_of_hyperbolic_range_eV": 0.0, "absorption_of_a_small_sphere_in_water_um2_per_um3": {"400 to 700 nm": 9.7, "700 to 1350 nm": 1.9}, "mean_interband_ε2_from_800_to_2500_nm": 54}, "ground_state": {"method": "r²SCAN+rVV10", "program": "dft", "energy_above_hull_meV_per_atom": 94, "magnetic_order": "none"}, "notes_on_the_results": {"notes": ["The free electrons' plasma energy is 6.68 eV (6.6 across c and 6.8 along c). With the transitions between bands, the lowest plasmon lies at 5.53 eV, where the mean ε₁ rises through zero and ε₂, with the free electrons' part, is 1.9. By axis, the lowest plasmons are: 5.55 eV (a zero at 0.88 eV is too damped) across c and 5.47 eV along c.", "Up to 8 eV, the mean ε₂ of the transitions between bands has local peaks of 79 at 1.1 eV and 6.8 at 6.8 eV. It is already over 1 at 0.3 eV, the lowest energy that is looked at, so no onset is given. A clear window, in which it stays under 1 just above the plasmon, is looked for only where the plasmon lies under 5 eV.", "At 633 nm, depending on the polarisation, it reflects 81% across c and 74% along c, a contrast of 7 points.", "Between 0.5 and 5 eV, a small sphere of it in water absorbs with its most prominent peak at 4.78 eV, where its cross-section for each volume is 287 μm² per μm³ and ε is −3.2 + 1.6i. The sphere's plasmon needs ε₁ near −3.5 and a small ε₂.", "From 0.88 eV to 0.97 eV, ε₁ is negative for one polarisation and positive for another, and that is the widest of several such stretches. But to count as hyperbolic it has to be larger in size than ε₂ in both, and no such range is 0.05 eV wide. Within that stretch it comes nearest at 0.92 eV, where ε is 4.5 + 67i across c and −11 + 60i along c."]}, "run_times": {"this_property": ["r²SCAN+rVV10 single point with independent-particle optics (4 atoms, 490 k-points, 245-point k-mesh for the optics, 68 bands, k·p interpolation between the k-points): 78 s on 4 vCPUs (Intel Xeon)."]}}